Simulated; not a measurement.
{"formula": "SrCa2PuO6", "space_group": "R3", "property": "refractive index and optical absorption", "method": {"name": "r²SCAN by independent particles, moved to HSE06's gap, without excitons, local fields, phonons or spin–orbit coupling", "program": "dft", "known_error": "We have no test on magnets, and in our tests on 54 other crystals with direct gaps over 1.2 eV, it missed the refractive index measured below the gap by 3% on average."}, "notes": ["Spin–orbit coupling, which is left out, splits a partly filled f shell, and may change the gap and this spectrum markedly.", "The onsets share the error of HSE06's gap. We have no test on such magnets, and in our tests on four magnetic dioxides of actinides HSE06 missed the measured gap by 0.3 eV on average.", "Coordinates of k are in the reciprocal axes of the conventional cell.", "The remaining notes are on the crystal's structure and ground state.", "A partly filled 5f shell has several states in r²SCAN, and a calculation can end in one that is up to 0.1 eV per atom above the lowest, with another gap and another ranking of the magnetic orders.", "r²SCAN puts the filled 5f levels of plutonium too high and the empty ones too low, so the real gap may be much wider than r²SCAN's, as it was by 1.5 to 2 eV in our tests of three dioxides.", "With spin–orbit coupling a gap in r²SCAN is usually too narrow, so it needn't be nearer the real one than the gap without.", "r²SCAN can choose the wrong magnetic order, or give one to a crystal that really has none."], "caution": "Some of these results are doubtful; see the notes after them.", "structure": {"cell": {"a": 5.883, "c": 15.319}, "sites": [["Sr", "3a", 0, 0, 0], ["Ca", "3a", 0, 0, 0.2153], ["Ca", "3a", 0, 0, 0.7269], ["Pu", "3a", 0, 0, 0.5156], ["O", "9b", 0.0415, 0.3427, 0.115], ["O", "9b", 0.0669, 0.674, 0.2683]], "relaxed_in": "r²SCAN", "starting_structure": "a calculated one from the Alexandria database"}, "values": {"refractive_index_at_long_wavelengths": 1.96, "electronic_permittivity": 3.85, "refractive_index_at_589_nm": 2.02, "refractive_index_at_589_nm_by_polarisation": {"across c": 2.03, "along c": 2.02}, "birefringence_at_long_wavelengths": 0.028, "birefringence_at_589_nm": 0.036, "abbe_number": 17, "onset_of_direct_absorption_at_1_per_μm_eV": 2.79, "onset_above_band_gap_eV": 0.03, "onset_of_direct_absorption_at_10_per_μm_eV": 4.19, "direct_absorption_at_589_nm_per_μm": 0, "efficiency_of_an_ideal_solar_cell_0.5_μm_thick_by_direct_absorption_percent": 3.1}, "ground_state": {"method": "r²SCAN", "program": "dft", "energy_above_hull_meV_per_atom": 68, "magnetic_order": "ferromagnetic", "kind_of_order_is_decided_in_this_method": false}, "notes_on_the_results": {"notes": ["Every transition is moved up by 1.82 eV, which makes the least direct gap 2.79 eV, as in HSE06. The band gap in HSE06 is 2.76 eV, and without phonons nothing is absorbed between the two.", "The transition across r²SCAN's least direct gap, at a point near k = (0.48, −0.11, 0.59), is forbidden or nearly so: its Kane energy 2|p|²/m is under 0.01 eV. No transition at that point up to 3.0 eV higher has a mean Kane energy of 1 eV.", "Up to 10 eV, the mean ε₂, smoothed by 0.1 eV, has 7 peaks, of which the lowest in energy and the most prominent are 0.25 at 3.6 eV, 2.4 at 5.1 eV, 5.7 at 7.2 eV and 2.9 at 8.5 eV.", "Sunlight (AM1.5G) offers 3.4 mA/cm² above the band gap of 2.76 eV, of which a film 500 nm thick on a mirror, with no reflection at its front, absorbs 1.4. With only the radiative loss of a perfect absorber with that gap, a film's efficiency would be 3.1%. That is as uncertain as the absorption near the edge.", "The shift exceeds the gap that it corrects, so the strength of the absorption near the edge is uncertain. Where that absorption is strong, the index is uncertain too, even at long wavelengths. In a magnet one shift for all transitions is crude, and those within an ion's own shell, which colour many such crystals, are missing. Its magnetic order, with its orbitals, has less symmetry than the given structure, and so adds to any difference between polarisations. Domains, or warmth, would average that part out. With Pu, spin–orbit coupling could lower the edge by anything from almost nothing to about 1.2 eV, and no value from this spectrum is corrected for that. If p, d or f levels of Pu form a band edge, spin–orbit coupling mixes them, which can brighten a weak or forbidden transition, though not one that parity forbids. r²SCAN misplaces the f levels of Pu, so the transitions from or to them are unreliable.", "The order of its spins splits polarisations that the given structure makes alike, so the spread of the onsets is unsure, and the birefringence may owe something to that order.", "The remaining notes are on the crystal's structure and ground state.", "The ground state's moments on plutonium are the spins alone, without the orbital moments that spin–orbit coupling brings. The real moments on plutonium, and their order, may be quite different, or they may vanish.", "The magnetic order is undecided, since the lowest states are too close to rank with confidence.", "A distortion to a lower symmetry strains the crystal by up to 0.3% and shifts atoms by up to 0.02 Å, which is averaged out in the structure that is given."]}, "run_times": {"this_property": ["HSE06 single point with band energies, 2 runs (10 atoms, 60 k-points, bands at 11 k-points, spin-polarised): 12 to 16 min each on 16 vCPUs (Intel Xeon).", "PBEsol+U single point, 2 runs (10 atoms, 3×3×3 k-mesh, spin-polarised): 24 s to 2.4 min each on 4 vCPUs (Intel Xeon).", "PBEsol+U search for the lowest filling of the orbitals (10 atoms, 3×3×3 k-mesh, spin-polarised, light settings): 68 s on 4 vCPUs (Intel Xeon).", "r²SCAN single point with independent-particle optics, 2 runs (10 atoms, 294 k-points, spin-polarised): 1.8 min (1 k-point for the optics, 41 empty bands) and 16 min (60 empty bands, k·p interpolation between the k-points) on 16 vCPUs (Intel Xeon).", "Together these used 12 vCPU-hours."]}}